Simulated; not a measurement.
{"formula": "C13H13AgN2O2S", "space_group": "P-1", "property": "electric field gradients and quadrupole couplings", "method": {"name": "r²SCAN+rVV10", "program": "dft", "known_error": "In our tests on 74 crystals, 83 quadrupole couplings of various elements lay typically 10% from the measured ones, and within 25% four times in five, though small ones can be far off."}, "notes": ["The gradients are for atoms at rest. Vzz is the tensor's principal value of largest size. A coupling is the size of eQVzz/h, for the isotope's tabulated quadrupole moment Q (Stone, IAEA, INDC(NDS)-0833, 2021). A site's number counts its element's sites in the structure's order.", "Our tests had no ²H, and no ¹⁴N in a molecule. Where water or a CH₃, NH₃ or NH₄ group turns, a measured coupling is an average, and can be far smaller.", "The remaining notes are on the crystal's structure and ground state.", "r²SCAN+rVV10 puts Cu's and Ag's filled d levels too high, so such a compound's gap is typically 0.6 to 1.1 eV too narrow, and can close."], "caution": "Some of these results are doubtful; see the notes after them.", "structure": {"cell": {"a": 5.971, "b": 8.079, "c": 13.579, "alpha": 92.78, "beta": 94.7, "gamma": 102.02}, "sites": [["Ag", "1a", 0, 0, 0], ["Ag", "1d", 0.5, 0, 0], ["C", "2i", -0.004, 0.0983, 0.3647], ["C", "2i", 0.0122, 0.8152, 0.5454], ["C", "2i", 0.1728, 0.3722, 0.6049], ["C", "2i", 0.1876, 0.2769, 0.5092], ["C", "2i", 0.1937, 0.4656, 0.2361], ["C", "2i", 0.2092, 0.1015, 0.3292], ["C", "2i", 0.2757, 0.4638, 0.9039], ["C", "2i", 0.2953, 0.6244, 0.9478], ["C", "2i", 0.3988, 0.2763, 0.4723], ["C", "2i", 0.3668, 0.2729, 0.1248], ["C", "2i", 0.3741, 0.433, 0.172], ["C", "2i", 0.4108, 0.189, 0.3828], ["C", "2i", 0.4434, 0.4354, 0.8444], ["O", "2i", 0.0287, 0.8593, 0.1949], ["O", "2i", 0.4522, 0.9636, 0.2144], ["N", "2i", 0.1838, 0.1342, 0.1318], ["N", "2i", 0.4699, 0.7521, 0.9341], ["H", "2i", 0.0674, 0.4668, 0.5937], ["H", "2i", 0.0338, 0.3716, 0.2195], ["H", "2i", 0.1597, 0.9721, 0.6777], ["H", "2i", 0.1763, 0.8217, 0.5153], ["H", "2i", 0.1342, 0.3614, 0.9157], ["H", "2i", 0.1616, 0.5923, 0.2268], ["H", "2i", 0.0933, 0.2874, 0.6586], ["H", "2i", 0.1719, 0.6543, 0.9965], ["H", "2i", 0.25, 0.4592, 0.3144], ["H", "2i", 0.3423, 0.4383, 0.6378], ["H", "2i", 0.4352, 0.3088, 0.8114], ["H", "2i", 0.4258, 0.8101, 0.6464], ["H", "2i", 0.5555, 0.3462, 0.5141], ["S", "2i", 0.2242, 0.0009, 0.2125]], "relaxed_in": "r²SCAN+rVV10", "starting_structure": "a measured one from the Crystallography Open Database"}, "values": {"sites": {"Ag1": {"Vzz_1e21_V_per_m2": -21.1, "asymmetry": 0.23}, "Ag2": {"Vzz_1e21_V_per_m2": -23.2, "asymmetry": 0.27}, "C1": {"Vzz_1e21_V_per_m2": 3.16, "asymmetry": 0.19}, "C2": {"Vzz_1e21_V_per_m2": 2.69, "asymmetry": 0.14}, "C3": {"Vzz_1e21_V_per_m2": 0.8, "asymmetry": 0.49}, "C4": {"Vzz_1e21_V_per_m2": 3.38, "asymmetry": 0.2}, "C5": {"Vzz_1e21_V_per_m2": 1.06, "asymmetry": 0.56}, "C6": {"Vzz_1e21_V_per_m2": -2.08, "asymmetry": 0.33}, "C7": {"Vzz_1e21_V_per_m2": 2.91, "asymmetry": 0.04}, "C8": {"Vzz_1e21_V_per_m2": 2.54, "asymmetry": 1.0}, "C9": {"Vzz_1e21_V_per_m2": 2.6, "asymmetry": 0.21}, "C10": {"Vzz_1e21_V_per_m2": -1.97, "asymmetry": 0.6}, "C11": {"Vzz_1e21_V_per_m2": 2.75, "asymmetry": 0.27}, "C12": {"Vzz_1e21_V_per_m2": 3.05, "asymmetry": 0.13}, "C13": {"Vzz_1e21_V_per_m2": 3.87, "asymmetry": 0.07}, "O1": {"Vzz_1e21_V_per_m2": 12.2, "asymmetry": 0.06, "isotope": "17O", "quadrupole_coupling_size_MHz": 7.57, "highest_NQR_line_MHz": 2.27}, "O2": {"Vzz_1e21_V_per_m2": 11.5, "asymmetry": 0.09, "isotope": "17O", "quadrupole_coupling_size_MHz": 7.1, "highest_NQR_line_MHz": 2.13}, "N1": {"Vzz_1e21_V_per_m2": -9.36, "asymmetry": 0.58, "Vzz_axis": "at 79° to its shortest bond (to C)", "isotope": "14N", "quadrupole_coupling_size_MHz": 4.63, "highest_NQR_line_MHz": 4.15}, "N2": {"Vzz_1e21_V_per_m2": -5.3, "asymmetry": 0.07, "Vzz_axis": "at 57° to its shortest bond (to C)", "isotope": "14N", "quadrupole_coupling_size_MHz": 2.62, "highest_NQR_line_MHz": 2.01}, "H1": {"Vzz_1e21_V_per_m2": 2.77, "asymmetry": 0.03, "isotope": "2H", "quadrupole_coupling_size_MHz": 0.191, "highest_NQR_line_MHz": 0.145}, "H2": {"Vzz_1e21_V_per_m2": 2.81, "asymmetry": 0.03, "isotope": "2H", "quadrupole_coupling_size_MHz": 0.194, "highest_NQR_line_MHz": 0.147}, "H3": {"Vzz_1e21_V_per_m2": 2.75, "asymmetry": 0.06, "isotope": "2H", "quadrupole_coupling_size_MHz": 0.19, "highest_NQR_line_MHz": 0.145}, "H4": {"Vzz_1e21_V_per_m2": 2.87, "asymmetry": 0.07, "isotope": "2H", "quadrupole_coupling_size_MHz": 0.198, "highest_NQR_line_MHz": 0.152}, "H5": {"Vzz_1e21_V_per_m2": 2.9, "asymmetry": 0.06, "isotope": "2H", "quadrupole_coupling_size_MHz": 0.2, "highest_NQR_line_MHz": 0.153}, "H6": {"Vzz_1e21_V_per_m2": 2.72, "asymmetry": 0.04, "isotope": "2H", "quadrupole_coupling_size_MHz": 0.188, "highest_NQR_line_MHz": 0.143}, "H7": {"Vzz_1e21_V_per_m2": 2.69, "asymmetry": 0.03, "isotope": "2H", "quadrupole_coupling_size_MHz": 0.186, "highest_NQR_line_MHz": 0.141}, "H8": {"Vzz_1e21_V_per_m2": 2.85, "asymmetry": 0.09, "isotope": "2H", "quadrupole_coupling_size_MHz": 0.197, "highest_NQR_line_MHz": 0.152}, "H9": {"Vzz_1e21_V_per_m2": 2.77, "asymmetry": 0.03, "isotope": "2H", "quadrupole_coupling_size_MHz": 0.192, "highest_NQR_line_MHz": 0.145}, "H10": {"Vzz_1e21_V_per_m2": 2.83, "asymmetry": 0.04, "isotope": "2H", "quadrupole_coupling_size_MHz": 0.196, "highest_NQR_line_MHz": 0.149}, "H11": {"Vzz_1e21_V_per_m2": 2.72, "asymmetry": 0.04, "isotope": "2H", "quadrupole_coupling_size_MHz": 0.188, "highest_NQR_line_MHz": 0.143}, "H12": {"Vzz_1e21_V_per_m2": 2.88, "asymmetry": 0.05, "isotope": "2H", "quadrupole_coupling_size_MHz": 0.199, "highest_NQR_line_MHz": 0.152}, "H13": {"Vzz_1e21_V_per_m2": 2.86, "asymmetry": 0.07, "isotope": "2H", "quadrupole_coupling_size_MHz": 0.198, "highest_NQR_line_MHz": 0.152}, "S": {"Vzz_1e21_V_per_m2": 1.96, "asymmetry": 0.23, "isotope": "33S", "quadrupole_coupling_size_MHz": 3.28, "highest_NQR_line_MHz": 1.66}}}, "ground_state": {"method": "r²SCAN+rVV10", "program": "dft", "energy_above_hull_meV_per_atom": 230, "magnetic_order": "none"}, "notes_on_the_results": {"notes": ["By Löwdin's projections, N1's p orbital along the axis of Vzz holds 1.71 electrons, and the two across it 1.28 each on average; N2's p orbital along the axis of Vzz holds 1.53 electrons, and the two across it 1.21 each on average. These counts move charge from anions to cations, so they compare only between sites with like neighbours, and to about 0.03 electron. In our tests such counts followed large changes of a gradient, but not always those of about 10%.", "Where the asymmetry is near 1, Vzz's sign and axis say little.", "The remaining notes are on the crystal's structure and ground state.", "Its volume ends 8% smaller than in the measured structure from which it began. The calculation leaves out thermal and zero-point expansion."]}, "run_times": {"this_property": ["r²SCAN+rVV10 single point with electric field gradients (64 atoms, 80 k-points): 35 s on 16 vCPUs (AMD EPYC).", "r²SCAN+rVV10 single point (64 atoms, 80 k-points): 50 s on 16 vCPUs (AMD EPYC).", "Together these used 23 vCPU-minutes."]}}